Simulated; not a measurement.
{"formula": "SrZn(CO3)2", "space_group": "R-3", "property": "surface energy and band edges", "of": {"face": "(0 1 -1 2)", "termination": "half a plane of O, with C at 1.09 Å, O at 1.26 Å, half a plane of O at 1.96 Å and SrZn at 2.90 Å beneath it as cut"}, "method": {"name": "r²SCAN on a slab, with HSE06 for the band edges that are marked so", "program": "dft", "known_error": "In our tests on ten faces, ionisation energies were on average 0.4 eV off in HSE06 and 0.8 in r²SCAN, and up to 1.1 and 1.7 too low (MgO), and seven faces' affinities 0.3 and 0.4 eV off on average, and up to 0.9 and 1.2; the surface energy is untested."}, "notes": ["The cut isn't flat, but goes round some atoms.", "The cut breaks 13.1 Sr–O (2.53 Å) and 6.5 Zn–O (2.09 Å) bonds per nm², for the two new faces together.", "The slab is bare and stoichiometric. A learned potential (PET-OMat) chose its cut and starting positions, from which r²SCAN relaxed it, with its middle held. A reconstruction may have been missed.", "The remaining notes are on the crystal's structure and ground state.", "The gap in r²SCAN is typically 20 to 30% too narrow, by our tests."], "caution": "Some of these results are doubtful; see the notes after them.", "values": {"surface_energy_J_per_m2": 0.6, "ionisation_energy_eV": 7.15, "electron_affinity_eV": 2.43, "ionisation_energy_hse06_eV": 8.13, "electron_affinity_hse06_eV": 2.04, "gap_at_face_eV": 4.72, "tensile_surface_stress_averaged_over_directions_N_per_m": -0.5, "outer_atoms_move_out_from_slab_middle_A": {"O": -1.61}}, "structure": {"cell": {"a": 4.907, "c": 16.633}, "sites": [["Sr", "3a", 0, 0, 0], ["Zn", "3b", 0, 0, 0.5], ["C", "6c", 0, 0, 0.239], ["O", "18f", 0.0503, 0.2836, 0.241]], "relaxed_in": "r²SCAN", "starting_structure": "a calculated one, made by putting other elements into a structure from the Materials Project or the Crystallography Open Database and relaxing it with the learned potential PET-OMat", "slab": {"atoms": 50, "thickness_A": 18.9, "surface_cell": {"a": 4.91, "b": 6.23, "gamma": 90.0}}}, "ground_state": {"method": "r²SCAN", "program": "dft", "energy_above_hull_meV_per_atom": 23, "magnetic_order": "none"}, "notes_on_the_results": {"notes": ["Relaxing moves O atoms by up to 2.0 Å, so the values are of a face that has rearranged, and may no longer end as it was cut.", "The surface energy isn't converged with thickness: a thinner slab gives 0.67 J/m².", "The surface stress isn't converged with thickness: a thinner slab gives 0.9 N/m."]}, "run_times": {"this_property": ["The learned potential PET-OMat, first guess at the structure, which DFT may not use (10 atoms): 15 s on 4 vCPUs (Intel Xeon).", "The learned potential PET-OMat, screening and relaxations of candidate slabs, 3 runs (at most 128 atoms): from 2.2 min (1 face) to 15 min (13 faces) on 16 vCPUs, summing to 19 min.", "r²SCAN relaxation in a fixed cell (40 atoms, 12 k-points, cell with vacuum, 6 steps): 96 s on 4 vCPUs (Intel Xeon Platinum 8375C).", "r²SCAN relaxation in a fixed cell, 5 runs (cell with vacuum): from 14 s (30 atoms, 12 k-points, 8 steps) to 97 s (80 atoms, 8 k-points, 18 steps) on 16 vCPUs, summing to 4.9 min.", "r²SCAN single point, 6 runs: from 10 s (10 atoms, 135 k-points) to 91 s (40 atoms, 15 k-points, cell with vacuum) on 4 vCPUs, summing to 3.0 min.", "r²SCAN single point, 6 runs (cell with vacuum): from 11 s (60 atoms, 6 k-points) to 43 s (80 atoms, 15 k-points) on 16 vCPUs, summing to 2.1 min.", "r²SCAN single point with band energies, 3 runs (bands at 29 k-points, cell with vacuum): from 42 s (50 atoms, 20 k-points) to 2.1 min (60 atoms, 15 k-points) on 16 vCPUs, summing to 3.9 min.", "r²SCAN single point with band energies, 2 runs (10 atoms, bands at 1 k-point): 5 s (4×4×4 k-mesh) and 6 s (81 k-points) on 4 vCPUs.", "HSE06 single point with band energies (10 atoms, 4×4×4 k-mesh, bands at 1 k-point): 12 s on 16 vCPUs (AMD EPYC).", "HSE06 single point, 3 runs (6 k-points, cell with vacuum): from 23 s (30 atoms) to 58 s (60 atoms) on 16 vCPUs (AMD EPYC), summing to 1.9 min.", "Together these used 8.9 vCPU-hours.", "These runs were for 3 cuts of its faces together."]}}